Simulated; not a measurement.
{"molecule": "PtO(OH)2", "what": "How dihydroxooxoplatinum ionises, takes up an electron and breaks into ions, in the gas", "formula": "H2O3Pt", "ligands": {"OH": "hydroxo"}, "about": "Each species is calculated as one molecule in vacuum, in its lowest form found. Molecules are chosen to fill series, and some have never been made.", "series": ["The ions of MO(OH)2, in the gas", "The ions of Pt(O)X2, in the gas", "The ions of PtO(OH)ₙ, in the gas", "Ions by the loss of O from MO(OH)2, in the gas", "Ions by the loss of O from Pt(O)X2, in the gas", "Ions by the loss of O from PtO(OH)ₙ, in the gas", "Ions by the loss of OH from MO(OH)2, in the gas", "Ions by the loss of X from Pt(O)X2, in the gas"], "method": {"program": "PySCF 2.15.1, with density fitting. Our own code converges most of its orbitals, by direct minimisation, moves the atoms, and does some of its sums in a faster order.", "structures": "Relaxed in ωB97X-D3(BJ) and def2-TZVP (def2-SVP on C and H past 12 atoms), with core potentials beyond Kr, and with diffuse s and p functions for an anion. Differences of its forces gave the harmonic vibrations. Hirshfeld's charges and spins rest on spherical, spin-restricted Hartree–Fock atoms in their ground configurations, with fractional fillings.", "search": "A neutral's shapes, conformers and spins were searched with the learned potential OrbMol-v2, and then with DFT. Each ion was relaxed in its likely spins, first in def2-SVP, from the neutral's structure, from forms that the potential proposed and, with up to 8 atoms, from stretched and bent ones. It's the lowest form that any start reached, even if its bonds changed. Other isomers weren't searched for, and may lie lower.", "energies": "Differences of single points on those structures, with all electrons and scalar relativity (X2C), in x2c-TZVPPall with diffuse s, p and d functions (on H, x2c-TZVPall with a diffuse s). Each electronic state is the lowest found in ωB97X-D3(BJ), and the other methods start from it. Open shells are unrestricted, and so is a singlet where that was found to lower it. The main method is ωB97M-V, whose VV10 term is added after convergence, and B2GP-PLYP is a double hybrid. Each species has the spin that is lowest in ωB97M-V, unless all three other functionals put another lower. PBE0, and r²SCAN more so, tend to spread a hole or an extra electron too widely, which makes such ions too stable. An anion counts only if it holds its electron, in ωB97M-V and at its own structure, since the energy of one that doesn't depends on the basis.", "CCSD(T)": "On BHandHLYP's determinant of the same state, in x2c-QZVPPall with diffuse s to f functions (on H, x2c-TZVPPall with diffuse s and p). The empty orbitals are cut to the natural ones with fillings over about 10⁻⁴, and MP2 adds the rest. The valence is correlated, with the outer core of groups 1 to 12 and the filled d shell of groups 13 and 14. It isn't extrapolated to a complete basis.", "shared_terms": "Every method's value includes the same spin–orbit shift, from two-component X2C with Boettger's screening, in a split-valence basis, with 30% exact and 70% non-collinear Slater exchange, whose spin part is scaled where a transition metal's spin would otherwise change. In tests that scaling itself lowered a state by up to 0.14 eV (2% of an ionisation energy), and which states had it isn't recorded. The shift can also miss much of a degenerate level's lowering, which matters most in small radicals of heavy metals. Adiabatic values and thresholds are for 0 K, with the same unscaled zero-point energies. Vertical ones have none. An affinity is positive where the anion lies below the neutral.", "neutrals_whose_search_was_refined_in_PBE0-D3(BJ)_in_dft": ["OH"]}, "checks_against_measurements": ["On 24 measured vertical ionisation energies of transition metals' compounds (d⁰ and d¹⁰ halides and oxides, metallocenes and two carbonyls), ωB97M-V is off by a mean of 0.22 eV (2.3%), which passes the limit of 5% that was set beforehand, as do its trends. It had no case like this one, so this counts as unchecked.", "On 23 measured adiabatic ionisation energies of transition metals' compounds (small oxides, carbonyls, Cp compounds and three monofluorides), ωB97M-V is off by a mean of 0.22 eV (2.9%), which passes the limit of 5% that was set beforehand, as do its trends. It had no case like this one, so this counts as unchecked.", "On 36 measured adiabatic electron affinities of transition metals' compounds (mostly oxides and carbonyls, with only two halides), ωB97M-V is off by a mean of 0.20 eV (9.8%), which passes the limit of 12% that was set beforehand, as do its trends. It had no case like this one, so this counts as unchecked.", "On 14 measured vertical detachment energies (two thirds of them of metal halides' closed-shell anions), ωB97M-V is off by a mean of 0.13 eV (2.7%), but that is too few to judge. It gave no value for 1 more. Its mean signed error is -2.0%, and its largest is 0.22 eV. Its differences between related molecules are 17% off, and 5 of the 5 that are clearly not zero have the right sign. The other methods' mean errors are PBE0-D3(BJ) 11.1% on 14, r²SCAN-D4 15.0% on 14, B2GP-PLYP-D3(BJ) 5.4% on 14, CCSD(T) 1.2% on 14.", "On 16 measured thresholds of dissociative ionisation (of halomethanes, three hydrides and three carbonyls), ωB97M-V is off by a mean of 0.25 eV (2.1%), which passes the limit of 3% that was set beforehand, as do its trends. It had no case like this one, so this counts as unchecked.", "Vertical affinities and the other thresholds have no check of their own."], "check_of_the_search": "120 of these molecules, of up to 25 atoms, were drawn at random and calculated again from other starts, with twice the search. Of 63 main-group ones, 59 kept their ionisation energies and adiabatic affinity within 0.05 eV (about 0.5% of an ionisation energy), and in 1 a value changed by over 0.2 eV or only one search found the ion. Of 57 with a transition metal, 54 kept their ionisation energies and adiabatic affinity within 0.05 eV (about 0.5% of an ionisation energy), and in none a value changed by over 0.2 eV or only one search found the ion.", "check_in_a_second_code": "Psi4 1.11 repeated ωB97M-V's single points for 56 small molecules drawn at random, from its own first guess and with no search for the electronic state. Of 99 adiabatic ionisation energies and affinities, 88 agree within 0.02 eV (about 0.2% of an ionisation energy, or 1% of an affinity), and 9 differ by over 0.1 eV. In 8 of those Psi4's total energies are the higher, as they would be if it stopped in a higher state. The median difference is 0.3 meV. ", "doubts": ["Some of these results are doubtful; see the notes after them."], "ionisation": {"vertical_ionisation_energy": {"eV": {"ωB97M-V": 9.64, "PBE0-D3(BJ)": 9.41, "r²SCAN-D4": 9.15, "B2GP-PLYP-D3(BJ)": 9.79, "CCSD(T)": 9.58}, "agreement": "They agree on its sign, and span 0.64 eV (7% of ωB97M-V's).", "of_which_eV": {"spin–orbit": 0.08}}, "adiabatic_ionisation_energy": {"eV": {"ωB97M-V": 9.46, "PBE0-D3(BJ)": 9.24, "r²SCAN-D4": 9.03, "B2GP-PLYP-D3(BJ)": 9.66, "CCSD(T)": 9.48}, "agreement": "They agree on its sign, and span 0.63 eV (7% of ωB97M-V's).", "of_which_eV": {"zero-point": 0.0, "spin–orbit": 0.07}}, "the_ion's_relaxation_from_the_neutral's_structure_in_ωB97M-V_eV": -0.17, "the_orbital_that_is_emptied_in_ωB97M-V": {"percent_on": {"O 2p": 71, "Pt 5d": 27}, "rms_radius_Å": 1.3, "without_that_electron_it_is_a": "doublet"}}, "attachment": {"vertical_electron_affinity": {"eV": {"ωB97M-V": 1.56, "PBE0-D3(BJ)": 1.43, "r²SCAN-D4": 1.23, "B2GP-PLYP-D3(BJ)": 1.2, "CCSD(T)": 1.32}, "agreement": "They agree on its sign, and span 0.36 eV (23% of ωB97M-V's).", "of_which_eV": {"spin–orbit": 0.05}}, "adiabatic_electron_affinity": {"eV": {"ωB97M-V": 2.79, "PBE0-D3(BJ)": 2.65, "r²SCAN-D4": 2.59, "B2GP-PLYP-D3(BJ)": 2.33, "CCSD(T)": 2.68}, "agreement": "They agree on its sign, and span 0.46 eV (16% of ωB97M-V's).", "of_which_eV": {"zero-point": 0.06, "spin–orbit": -0.07}}, "anion's_vertical_detachment_energy": {"eV": {"ωB97M-V": 3.56, "PBE0-D3(BJ)": 3.41, "r²SCAN-D4": 3.29, "B2GP-PLYP-D3(BJ)": 3.73, "CCSD(T)": 3.61}, "agreement": "They agree on its sign, and span 0.44 eV (12% of ωB97M-V's).", "of_which_eV": {"spin–orbit": -0.16}}, "the_ion's_relaxation_from_the_neutral's_structure_in_ωB97M-V_eV": -1.3, "the_extra_electron's_orbital_in_the_relaxed_anion_in_ωB97M-V": {"percent_on": {"Pt 5d": 40, "O 2p": 31, "Pt 6s": 24}, "rms_radius_Å": 1.6, "without_that_electron_it_is_a": "triplet"}}, "breaking": {"a_threshold_is": "The least energy that an electron has to bring, for two parts at rest in their lowest forms. An ion can appear later than that, since no barrier or rate of breaking is calculated, and attachment happens only at the molecule's resonances, which aren't calculated either. A negative threshold means that the step gives out energy. To break a bond into neutrals or an ion pair, an electron usually has to excite the molecule first, which can take several eV more than the energy given. Only the breaks that are listed were calculated, and another, such as one within a ligand or the loss of H2 or HX, may need less.", "breaks": [{"parts": [{"species": "Pt(OH)2", "name": "dihydroxoplatinum", "spins": {"Pt(OH)2": "triplet", "Pt(OH)2⁺": "doublet", "Pt(OH)2⁻": "doublet"}, "in_ωB97M-V_eV": {"adiabatic ionisation energy": 9.65, "adiabatic electron affinity": 2.44}}, {"species": "O", "name": "oxygen atom", "spins": {"O": "triplet", "O⁺": "quartet", "O⁻": "doublet"}, "in_ωB97M-V_eV": {"adiabatic ionisation energy": 13.79, "adiabatic electron affinity": 1.47}}], "thresholds": [{"bond dissociation energy at 0 K": "PtO(OH)2 → Pt(OH)2 + O", "eV": {"ωB97M-V": 2.81, "PBE0-D3(BJ)": 3.01, "r²SCAN-D4": 3.48, "B2GP-PLYP-D3(BJ)": 3.46, "CCSD(T)": 3.25}, "agreement": "They agree on its sign, and span 0.67 eV (24% of ωB97M-V's).", "of_which_eV": {"zero-point": -0.17, "spin–orbit": -0.05}}, {"dissociative ionisation": "e⁻ + PtO(OH)2 → Pt(OH)2⁺ + O + 2 e⁻", "eV": {"ωB97M-V": 12.45, "PBE0-D3(BJ)": 12.55, "r²SCAN-D4": 12.9, "B2GP-PLYP-D3(BJ)": 12.95, "CCSD(T)": 12.78}, "agreement": "They agree on its sign, and span 0.50 eV (4% of ωB97M-V's).", "of_which_eV": {"zero-point": -0.12, "spin–orbit": -0.11}, "dissociation_energy_of_PtO(OH)2⁺_into_these_in_ωB97M-V_eV": 3.0}, {"dissociative ionisation": "e⁻ + PtO(OH)2 → Pt(OH)2 + O⁺ + 2 e⁻", "eV": {"ωB97M-V": 16.59, "PBE0-D3(BJ)": 16.83, "r²SCAN-D4": 17.17, "B2GP-PLYP-D3(BJ)": 17.11, "CCSD(T)": 16.75}, "agreement": "They agree on its sign, and span 0.58 eV (3% of ωB97M-V's).", "of_which_eV": {"zero-point": -0.17, "spin–orbit": -0.05}, "dissociation_energy_of_PtO(OH)2⁺_into_these_in_ωB97M-V_eV": 7.14}, {"dissociative attachment": "e⁻ + PtO(OH)2 → Pt(OH)2⁻ + O", "eV": {"ωB97M-V": 0.37, "PBE0-D3(BJ)": 0.62, "r²SCAN-D4": 1.16, "B2GP-PLYP-D3(BJ)": 0.89, "CCSD(T)": 0.62}, "agreement": "They agree on its sign, and span 0.79 eV (214% of ωB97M-V's).", "of_which_eV": {"zero-point": -0.15, "spin–orbit": 0.1}, "dissociation_energy_of_PtO(OH)2⁻_into_these_in_ωB97M-V_eV": 3.16}, {"dissociative attachment": "e⁻ + PtO(OH)2 → Pt(OH)2 + O⁻", "eV": {"ωB97M-V": 1.34, "PBE0-D3(BJ)": 1.64, "r²SCAN-D4": 1.99, "B2GP-PLYP-D3(BJ)": 2.08, "CCSD(T)": 1.85}, "agreement": "They agree on its sign, and span 0.74 eV (55% of ωB97M-V's).", "of_which_eV": {"zero-point": -0.17, "spin–orbit": -0.05}, "dissociation_energy_of_PtO(OH)2⁻_into_these_in_ωB97M-V_eV": 4.13}, {"ion pair": "e⁻ + PtO(OH)2 → Pt(OH)2⁺ + O⁻ + e⁻", "eV": {"ωB97M-V": 10.98, "PBE0-D3(BJ)": 11.18, "r²SCAN-D4": 11.41, "B2GP-PLYP-D3(BJ)": 11.58, "CCSD(T)": 11.39}, "agreement": "They agree on its sign, and span 0.60 eV (5% of ωB97M-V's).", "of_which_eV": {"zero-point": -0.12, "spin–orbit": -0.11}}]}, {"parts": [{"species": "PtO(OH)", "name": "hydroxooxoplatinum", "spins": {"PtO(OH)": "doublet", "PtO(OH)⁺": "singlet", "PtO(OH)⁻": "triplet"}, "in_ωB97M-V_eV": {"adiabatic ionisation energy": 9.95, "adiabatic electron affinity": 2.88}}, {"species": "OH", "name": "hydroxyl radical", "spins": {"OH": "doublet", "OH⁺": "triplet", "OH⁻": "singlet"}, "in_ωB97M-V_eV": {"adiabatic ionisation energy": 12.98, "adiabatic electron affinity": 1.7}}], "thresholds": [{"bond dissociation energy at 0 K": "PtO(OH)2 → PtO(OH) + OH", "eV": {"ωB97M-V": 2.19, "PBE0-D3(BJ)": 2.21, "r²SCAN-D4": 2.32, "B2GP-PLYP-D3(BJ)": 2.65, "CCSD(T)": 2.27}, "agreement": "They agree on its sign, and span 0.46 eV (21% of ωB97M-V's).", "of_which_eV": {"zero-point": -0.21, "spin–orbit": -0.01}}, {"dissociative ionisation": "e⁻ + PtO(OH)2 → PtO(OH)⁺ + OH + 2 e⁻", "eV": {"ωB97M-V": 12.14, "PBE0-D3(BJ)": 12.1, "r²SCAN-D4": 12.04, "B2GP-PLYP-D3(BJ)": 11.7, "CCSD(T)": 11.75}, "agreement": "They agree on its sign, and span 0.44 eV (4% of ωB97M-V's).", "of_which_eV": {"zero-point": -0.19, "spin–orbit": -0.18}, "dissociation_energy_of_PtO(OH)2⁺_into_these_in_ωB97M-V_eV": 2.68}, {"dissociative ionisation": "e⁻ + PtO(OH)2 → PtO(OH) + OH⁺ + 2 e⁻", "eV": {"ωB97M-V": 15.16, "PBE0-D3(BJ)": 15.16, "r²SCAN-D4": 15.32, "B2GP-PLYP-D3(BJ)": 15.58, "CCSD(T)": 15.19}, "agreement": "They agree on its sign, and span 0.42 eV (3% of ωB97M-V's).", "of_which_eV": {"zero-point": -0.25, "spin–orbit": -0.01}, "dissociation_energy_of_PtO(OH)2⁺_into_these_in_ωB97M-V_eV": 5.71}, {"dissociative attachment": "e⁻ + PtO(OH)2 → PtO(OH)⁻ + OH", "eV": {"ωB97M-V": -0.69, "PBE0-D3(BJ)": -0.59, "r²SCAN-D4": -0.35, "B2GP-PLYP-D3(BJ)": -0.33, "CCSD(T)": -0.52}, "agreement": "They agree on its sign, and span 0.36 eV (52% of ωB97M-V's).", "of_which_eV": {"zero-point": -0.23, "spin–orbit": 0.13}, "dissociation_energy_of_PtO(OH)2⁻_into_these_in_ωB97M-V_eV": 2.1}, {"dissociative attachment": "e⁻ + PtO(OH)2 → PtO(OH) + OH⁻", "eV": {"ωB97M-V": 0.48, "PBE0-D3(BJ)": 0.63, "r²SCAN-D4": 0.71, "B2GP-PLYP-D3(BJ)": 0.91, "CCSD(T)": 0.49}, "agreement": "They agree on its sign, and span 0.43 eV (90% of ωB97M-V's).", "of_which_eV": {"zero-point": -0.2, "spin–orbit": -0.01}, "dissociation_energy_of_PtO(OH)2⁻_into_these_in_ωB97M-V_eV": 3.27}, {"ion pair": "e⁻ + PtO(OH)2 → PtO(OH)⁺ + OH⁻ + e⁻", "eV": {"ωB97M-V": 10.43, "PBE0-D3(BJ)": 10.52, "r²SCAN-D4": 10.43, "B2GP-PLYP-D3(BJ)": 9.96, "CCSD(T)": 9.97}, "agreement": "They agree on its sign, and span 0.56 eV (5% of ωB97M-V's).", "of_which_eV": {"zero-point": -0.19, "spin–orbit": -0.18}}]}], "notes": ["In ωB97M-V the lowest dissociative ionisation here is e⁻ + PtO(OH)2 → PtO(OH)⁺ + OH + 2 e⁻, at 12.14 eV. It's the lowest in the other methods too.", "In ωB97M-V the lowest dissociative attachment here is e⁻ + PtO(OH)2 → PtO(OH)⁻ + OH, at -0.69 eV. It's the lowest in the other methods too."]}, "structures": [{"species": "PtO(OH)2", "spin": "singlet", "spins_relaxed": ["singlet", "triplet", "quintet"], "electronic_energies_of_other_low_spins_over_this_one_eV": {"triplet": {"ωB97M-V": 0.37, "PBE0-D3(BJ)": 0.32, "r²SCAN-D4": 0.31, "B2GP-PLYP-D3(BJ)": 0.87}}, "starts_relaxed": {"by the learned potential": 74, "by DFT": 19}, "in_ωB97X-D3(BJ)": {"parts": [{"part": "Pt", "count": 1, "Hirshfeld_charge_e": 0.6}, {"part": "O", "count": 1, "distances_Å": {"Pt–O": 1.714}, "Hirshfeld_charge_e": -0.32}, {"part": "OH", "count": 2, "distances_Å": {"Pt–O": 1.862}, "Hirshfeld_charge_e": -0.14}], "angles_degrees": {"O–Pt–O": [117, 126]}, "zero_point_energy_eV": 0.859, "harmonic_wavenumbers_cm⁻¹": "186 216 242 583 611 709 717 970 1014 1026 3794 3797", "atoms_Å": "Pt 0.000 0.000 0.000; O -0.196 -1.666 0.354; O 1.397 0.465 -1.140; H 2.202 0.602 -0.622; O -1.201 1.179 0.795; H -1.984 1.270 0.235"}}, {"species": "PtO(OH)2⁺", "spin": "doublet", "⟨S²⟩_in_ωB97M-V": 0.77, "spins_relaxed": ["doublet", "quartet"], "starts_relaxed": {"by the learned potential": 56, "by DFT": 14}, "in_ωB97X-D3(BJ)": {"parts": [{"part": "Pt", "count": 1, "Hirshfeld_charge_e": 0.92, "Hirshfeld_spin": 0.31}, {"part": "O", "count": 1, "distances_Å": {"Pt–O": 1.694}, "Hirshfeld_charge_e": -0.03, "Hirshfeld_spin": 0.73}, {"part": "OH", "count": 2, "distances_Å": {"Pt–O": 1.811}, "Hirshfeld_charge_e": 0.05, "Hirshfeld_spin": -0.02}], "angles_degrees": {"O–Pt–O": [119, 121]}, "zero_point_energy_eV": 0.856, "harmonic_wavenumbers_cm⁻¹": "199 216 227 608 672 783 788 902 1016 1024 3678 3689", "atoms_Å": "Pt 0.000 0.000 0.000; O -0.537 -1.369 -0.840; O -0.395 1.662 -0.602; H 0.234 2.012 -1.262; O 0.972 -0.171 1.519; H 1.934 -0.265 1.376"}}, {"species": "PtO(OH)2⁻", "spin": "doublet", "⟨S²⟩_in_ωB97M-V": 0.76, "spins_relaxed": ["doublet", "quartet"], "starts_relaxed": {"by the learned potential": 52, "by DFT": 15}, "in_ωB97X-D3(BJ)": {"parts": [{"part": "Pt", "count": 1, "Hirshfeld_charge_e": 0.2, "Hirshfeld_spin": 0.45}, {"part": "O", "count": 1, "distances_Å": {"Pt–O": 1.768}, "Hirshfeld_charge_e": -0.47, "Hirshfeld_spin": 0.5}, {"part": "OH", "count": 1, "distances_Å": {"Pt–O": 2.005}, "Hirshfeld_charge_e": -0.36, "Hirshfeld_spin": 0.02}, {"part": "OH", "count": 1, "distances_Å": {"Pt–O": 1.959}, "Hirshfeld_charge_e": -0.37, "Hirshfeld_spin": 0.03}], "angles_degrees": {"O–Pt–O": [76, 136, 148]}, "zero_point_energy_eV": 0.803, "harmonic_wavenumbers_cm⁻¹": "102 167 193 352 483 525 603 838 919 1086 3782 3898", "atoms_Å": "Pt 0.000 0.000 0.000; O 0.139 -1.641 0.643; O 0.725 1.416 -1.220; H 1.503 1.032 -1.629; O -1.218 1.516 0.235; H -0.864 2.188 -0.363"}}], "notes_on_the_results": {"doubts": ["ωB97M-V is 0.52 eV from CCSD(T) for e⁻ + PtO(OH)2 → Pt(OH)2 + O⁻ (and over 0.35 eV for 4 more thresholds), so the main value is unsure.", "CCSD(T) is unsure, since its triples move it by 0.80 eV for e⁻ + PtO(OH)2 → Pt(OH)2 + O⁺ + 2 e⁻ (and over 0.6 eV for 2 more thresholds).", "The singlet of Pt(OH)2 lies too close to its triplet to be sure of its spin.", "The quartet of Pt(OH)2⁺ lies too close to its doublet to be sure of its spin.", "In the reference determinant of CCSD(T), PtO(OH) is a mixture of spins (⟨S²⟩ is 0.99, against 0.75 for a pure doublet), which makes CCSD(T) and B2GP-PLYP-D3(BJ) less sure."]}, "run_times": ["search over shapes, conformers and spins, with the learned potential OrbMol-v2, 3 runs (4 to 6 atoms): 18 to 50 s each on 4 vCPUs (AMD EPYC).", "ωB97X-D3(BJ) relaxations of a neutral species, with its vibrations, and its single points in four functionals and with spin–orbit coupling, and its ions at that structure, its Hartree–Fock orbitals and its dipole in small fields, in PySCF, 5 runs (1 to 6 atoms): 21 to 1,725 s each on 4 vCPUs (AMD EPYC).", "CCSD(T) in a quadruple-zeta basis, in PySCF, 6 runs (6 atoms): 168 to 906 s each on 16 vCPUs (AMD EPYC, Intel Xeon).", "search over the ions' shapes, conformers and spins, with the learned potential OrbMol-v2, 3 runs (4 to 6 atoms): 37 to 48 s each on 4 vCPUs (AMD EPYC).", "ωB97X-D3(BJ) relaxations of a cation, with its vibrations, and its single points in four functionals and with spin–orbit coupling, in PySCF, 5 runs (1 to 6 atoms): 7 to 878 s each on 4 vCPUs (AMD EPYC).", "ωB97X-D3(BJ) relaxations of an anion, with its vibrations, and its single points in four functionals and with spin–orbit coupling, in PySCF, 5 runs (1 to 6 atoms): 10 to 2,136 s each on 4 vCPUs (AMD EPYC).", "CCSD(T) in a quadruple-zeta basis, in PySCF, 12 runs (4 to 5 atoms): 69 to 563 s each on 8 vCPUs (AMD EPYC, Intel Xeon).", "CCSD(T) in a quadruple-zeta basis, in PySCF, 6 runs (1 to 2 atoms): 5 to 10 s each on 4 vCPUs (AMD EPYC)."]}